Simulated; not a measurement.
{"formula": "CaCuAs2O7", "space_group": "P2_1/c", "property": "altermagnetism and spin splitting", "method": {"name": "r²SCAN+U (U = 3 eV on Cu)", "program": "dft", "known_error": "Its classing of a given order agreed with a second analysis for all 137 antiferromagnets in our tests, so it is as sure as the calculated order and structure."}, "notes": ["The remaining notes are on the crystal's structure and ground state.", "In our tests on ten oxides and oxychlorides of divalent Cu, the gap in r²SCAN with a U missed measured ones by 0.4 eV on average, and was from 1.0 too narrow to 0.4 too wide.", "r²SCAN+U can choose the wrong magnetic order, or give one to a crystal that really has none."], "values": {"is_altermagnet": false, "largest_spin_moment_within_a_sphere_μB": 0.74, "best_other_order_less_best_altermagnet_meV_per_magnetic_atom": -2.7}, "structure": {"cell": {"a": 7.234, "b": 8.932, "c": 9.275, "beta": 109.55}, "sites": [["Ca", "4e", 0.2495, 0.0658, 0.4432], ["Cu", "4e", 0.2135, 0.0522, 0.8171], ["As", "4e", 0.0211, 0.6992, 0.4545], ["As", "4e", 0.4189, 0.7385, 0.7342], ["O", "4e", 0.0025, 0.5886, 0.3044], ["O", "4e", 0.01, 0.6195, 0.9138], ["O", "4e", 0.153, 0.1786, 0.9651], ["O", "4e", 0.2486, 0.6407, 0.5809], ["O", "4e", 0.3477, 0.5816, 0.2159], ["O", "4e", 0.3681, 0.2295, 0.8005], ["O", "4e", 0.4256, 0.6432, 0.8902]], "relaxed_in": "r²SCAN+U (U = 3 eV on Cu)", "starting_structure": "a measured one from the Crystallography Open Database"}, "ground_state": {"method": "r²SCAN+U", "program": "dft", "energy_above_hull_meV_per_atom": 8, "magnetic_order": "antiferromagnetic"}, "notes_on_the_results": {"notes": ["In the calculated order, spins are opposed in all of the Cu–Cu pairs at 4.49 Å and in all at 5.34 Å. The real crystal's pattern can be another.", "It isn't an altermagnet, since an inversion takes one spin's atoms to the other's, which makes the two spins' bands the same at every k-point. Of the orders that were searched, the best altermagnet lies 2.7 meV per Cu higher. That compares the best order of each sort on the structure and k-points of the search's rougher runs, and so leaves out what each gains by relaxing."]}}